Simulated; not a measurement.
{"formula": "CdBO2(OH)", "space_group": "P2_1/c", "property": "orbital make-up of the electronic states", "method": {"name": "r²SCAN, with Löwdin's projections of the states", "program": "our DFT code", "known_error": "In our tests on 61 crystals, our DFT code and VASP agreed within 0.05 eV on a centre and 1 point on a share nine times in ten, but another choice of orbitals often changes a share by 10 to 60% of itself, and typically moves a centre by 0.1 eV, or by 0.3 for an early metal's d and 0.7 for a metal's p."}, "notes": ["Our DFT code projects the states on free atoms' orbitals, made orthogonal by Löwdin's method, and our own script averages over energy, so counts and shares are approximate.", "A shell's centre is the mean energy of the middle 80% of its filled states, over all its element's atoms, and its marks are the means around their 10% and 90% points. Its count includes its share of the bonds, so a formally empty shell has one too.", "What a shell has below the lowest energy that is counted, as in the 2s bands of N, O and F, is left out, so its count can be short.", "In our tests against measurement (in arXiv:1505.05245 and arXiv:2007.11150), r²SCAN put the d states of Zn and Cd 1.6 to 3.2 eV too high.", "Energies are from the valence-band top, and states are counted down to −12 eV, or −17 for Cd 4d. A shell may have gaps between its marks, so its centre is a mean and needn't be a level. Weight in a distant band can pull a mark far out, and the centre too.", "The shares of the highest filled and the lowest empty state are means over any states that are degenerate with them. Those within 0.3 eV can differ, since a flatter band nearby can outweigh that state.", "The remaining notes are on the crystal's structure and ground state.", "The gap in r²SCAN is typically 20 to 30% too narrow, by our tests."], "caution": "Some of these results are doubtful; see the notes after them.", "structure": {"cell": {"a": 3.414, "b": 9.382, "c": 8.091, "beta": 110.63}, "sites": [["Cd", "4e", 0.0746, 0.0032, 0.2931], ["H", "4e", 0.2181, 0.7393, 0.6565], ["B", "4e", 0.2762, 0.2313, 0.0671], ["O", "4e", 0.0273, 0.6658, 0.5775], ["O", "4e", 0.3086, 0.1231, 0.5673], ["O", "4e", 0.4967, 0.6482, 0.2941]], "relaxed_in": "r²SCAN", "starting_structure": "a guess, made by putting other elements into another crystal's structure, and relaxing or resizing it with learned potentials"}, "values": {"filled_shells": {"Cd 4d": {"electrons_per_atom": 10.0, "centre_eV": -6.13, "lower_mark_eV": -6.9, "upper_mark_eV": -4.1}, "H 1s": {"electrons_per_atom": 0.4, "centre_eV": -6.96, "lower_mark_eV": -8.2, "upper_mark_eV": -3.5}, "B 2p": {"electrons_per_atom": 1.1, "centre_eV": -4.56, "lower_mark_eV": -7.2, "upper_mark_eV": -2.4}, "O 2p": {"electrons_per_atom": 5.1, "centre_eV": -3.11, "lower_mark_eV": -7.1, "upper_mark_eV": -0.6}}, "shares_within_0.3_eV_of_the_valence_band_top_percent": {"O 2p": 90, "Cd 4d": 8, "the rest": 2}, "shares_within_0.3_eV_of_the_conduction_band_bottom_percent": {"O 2p": 5, "H 1s": 4, "the rest": 91}, "shares_of_the_highest_filled_state_percent": {"O 2p": 90, "Cd 4d": 8, "the rest": 2}, "shares_of_the_lowest_empty_state_percent": {"H 1s": 4, "O 2p": 3, "the rest": 93}}, "ground_state": {"method": "r²SCAN", "program": "our DFT code", "energy_above_hull_meV_per_atom": 0, "magnetic_order": "none"}, "notes_on_the_results": {"notes": ["The rest of the states lies in shells that aren't named, such as most elements' outer s, or in no orbital, as between the atoms. At the conduction-band bottom it is so large that the named shells are a poor description. Most metals' empty p shells aren't projected on, so their neighbours' counts and shares take in part of that weight."]}, "run_times": {"this_property": ["Our DFT code, r²SCAN single point with density of states (24 atoms, 96 k-points, 768-point k-mesh for the density of states): 47 s on 16 vCPUs (Intel Xeon)."]}}